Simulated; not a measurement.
{"formula": "Ag2ZnSiSe4", "space_group": "I-4", "property": "point defect", "of": {"defect": "P on Si's site"}, "method": {"name": "HSE06 supercell at one k-point, with the atoms held where r²SCAN left them after a search in PBEsol, and corrected for its size", "program": "VASP 6.6.1, with our DFT code for the band gap and the permittivities, and pydefect 0.10.1 for the correction", "known_error": "Twenty donors' levels were 0.13 eV from measured ones on average, but the eight deeper than 0.1 eV were 0.3 off and the worst 1.2."}, "notes": ["Charges from +1 to −1 were calculated, in a supercell of 48 atoms whose images lie 10.9 Å apart. There, at one mean-value k-point, away from Γ, VASP relaxed nine defect structures with PBEsol, and then, with r²SCAN, the best at each charge that the defect held. A relaxation stops, often at its first step in the second functional, once it is predicted to gain under 4 meV more in the first or 8 meV in the second, and that gain is counted. One that runs out of steps may have up to 50 meV left. The size correction (after Kumagai and Oba) uses a static permittivity of 9.5 to 10.0 by axis.", "Only the nearest neighbours are listed, so longer bonds may be left out.", "The remaining notes are on the crystal's structure and ground state.", "r²SCAN puts Cu's and Ag's filled d levels too high, so such a compound's gap is typically 0.6 to 1.1 eV too narrow, and can close."], "caution": "Some of these results are doubtful; see the notes after them.", "values": {"host_band_gap_eV": 1.97, "stable_charges": [1, 0, -1], "transition_levels": [{"charges": "+1/0", "above_valence_band_eV": 1.61, "below_conduction_band_eV": 0.36}, {"charges": "0/-1", "above_valence_band_eV": 1.8, "below_conduction_band_eV": 0.17}]}, "structure": {"cell": {"a": 5.981, "c": 10.79}, "sites": [["Ag", "2a", 0, 0, 0], ["Ag", "2c", 0, 0.5, 0.25], ["Zn", "2b", 0, 0, 0.5], ["Si", "2d", 0, 0.5, 0.75], ["Se", "8g", 0.2096, 0.2645, 0.6295]], "relaxed_in": "r²SCAN", "starting_structure": "a calculated one, made by putting other elements into a structure from the Materials Project or the Crystallography Open Database and relaxing it with the learned potential PET-OMat"}, "ground_state": {"method": "r²SCAN", "program": "our DFT code", "energy_above_hull_meV_per_atom": 6, "magnetic_order": "none"}, "notes_on_the_results": {"notes": ["VASP then ran HSE06 on three of the defect's structures and on the perfect cell, with the atoms held. Those are the states that were stable in r²SCAN or might become so, and the hybrid hasn't tested any other charge. The valence-band top is the perfect cell's highest level, moved by r²SCAN's step from its k-point to the true top, and the gap of 2.0 eV is HSE06's by our DFT code.", "As the Fermi level rises through the gap, the defect's charge goes from +1 to 0, then −1. (+1/0) lies 1.61 eV above the valence-band top and 0.36 eV below the conduction-band bottom. (0/−1) lies 1.80 eV above the valence-band top and 0.17 eV below the conduction-band bottom.", "Counting from the valence-band top, the study from r²SCAN's energies, in the same gap, has (+1/0) at 1.42 eV; (0/−1) at 1.66 eV.", "At a charge of +1, it has 4 Se at 2.26 Å, where Si had 4 Se at 2.29 Å. At a charge of 0, with one unpaired electron and 80% of the atoms' spin on four Se and one P, it has 4 Se at 2.36 Å, where Si had 4 Se at 2.29 Å. At a charge of −1, it has 4 Se at 2.41 to 2.52 Å, where Si had 4 Se at 2.29 Å.", "The charge 0 is stable by only 0.09 eV, which is within this method's error, so it may not be stable at all."]}, "run_times": {"this_property": ["Our DFT code, r²SCAN single point (8 atoms, 4×4×4 k-mesh): 10 s on 4 vCPUs (AMD EPYC).", "Our DFT code, HSE06 single point with band energies (8 atoms, 75 k-points, bands at 2 k-points): 57 s on 16 vCPUs (AMD EPYC).", "Our DFT code, r²SCAN single point with band energies (8 atoms, 5×5×5 k-mesh, bands at 4 k-points): 11 s on 4 vCPUs (AMD EPYC).", "Our DFT code, r²SCAN DFPT Γ-point phonons, permittivity and Born charges with their ground state (8 atoms, 128 k-points, further k-points of its own for the field's response): 70 s on 16 vCPUs (AMD EPYC).", "pydefect, finite-size charge corrections, 17 runs: 2 to 3 s each on 4 vCPUs (AMD EPYC), summing to 38 s.", "Its runs, timed or not, include those on the perfect crystal, and the semilocal search for the defect's structures."]}}